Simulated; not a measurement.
{"formula": "Zr3Ru4Sb", "space_group": "R-3m", "property": "surface energy and work function", "of": {"face": "(0 0 0 1)", "terminations": ["Sb, with Ru at 0.99 Å beneath it as cut", "Ru, with Zr at 0.85 Å beneath it as cut"]}, "method": {"name": "r²SCAN on a slab", "program": "dft", "known_error": "In our r²SCAN tests on four faces of Fe and Ni, work functions were 0.25 to 1.0 eV too low, and Fe's mean surface energy matched measurement; other magnets' are untested."}, "notes": ["The slab was started in the crystal's magnetic order, and no other was tried at the face.", "The surface stress is rough: in our test on one face of a metal, it went from 0.8 to 1.9 N/m with the mesh and the thickness.", "The moments are sizes, for each element's outermost atoms, however deep those lie. Each is within a sphere whose radius is about 0.4 of its atom's shortest bond, so a change in that bond at the face changes the value by that alone.", "The cut breaks 22.1 Ru–Sb (2.82 to 2.84 Å), 16.6 Ru–Ru (3.30 Å), 16.6 Zr–Sb (3.22 Å) and 11.0 Zr–Ru (2.83 Å) bonds per nm², for the two new faces together.", "The slab's two sides differ, so its energy and stress are their means, and any pair of numbers is in the order of the terminations.", "The slab is bare and stoichiometric. A learned potential (PET-OMat) chose its cut and starting positions, from which r²SCAN relaxed it, with its middle held. A reconstruction may have been missed, and no other thickness was tried.", "The values leave out spin–orbit coupling.", "The remaining notes are on the crystal's structure and ground state.", "The magnetic orders were compared without spin–orbit coupling, which is strong on Ru, and can change which is lowest."], "caution": "The crystal's structure or ground state is in some doubt; see the notes after the results.", "values": {"mean_surface_energy_J_per_m2": 1.52, "work_function_eV": [4.4, 3.91], "mean_tensile_surface_stress_averaged_over_directions_N_per_m": 1.2, "outer_atoms_move_out_from_slab_middle_A": [{"Sb": -0.14}, {"Ru": -0.28}], "moment_within_spheres_of_topmost_atoms_μB": [{"Ru": 0.03}, {"Ru": 0.48}], "their_moment_within_spheres_in_the_crystal_μB": [{"Ru": 0.34}, {"Ru": 0.34}]}, "structure": {"cell": {"a": 4.574, "c": 22.631}, "sites": [["Zr", "3a", 0, 0, 0], ["Zr", "6c", 0, 0, 0.2479], ["Ru", "6c", 0, 0, 0.123], ["Ru", "6c", 0, 0, 0.3744], ["Sb", "3b", 0, 0, 0.5]], "relaxed_in": "r²SCAN", "starting_structure": "a guess, made by putting other elements into another crystal's structure, and relaxing or resizing it with learned potentials", "slab": {"atoms": 16, "thickness_A": 15.1, "surface_cell": {"a": 4.57, "b": 4.57, "gamma": 120.0}}}, "ground_state": {"method": "r²SCAN", "program": "dft", "energy_above_hull_meV_per_atom": 57, "magnetic_order": "ferromagnetic"}, "notes_on_the_results": {"notes": ["Another cut of this face gives 1.46 J/m².", "The remaining notes are on the crystal's structure and ground state.", "DFT often gives a metal weak moments that the real one lacks, so this one's may not be real."]}, "run_times": {"this_property": ["The learned potential PET-OMat, first guess at the structure, which DFT may not use (8 atoms): 8 s on 4 vCPUs (AMD EPYC).", "The learned potential PET-OMat, screening and relaxations of candidate slabs, 3 runs (at most 96 atoms): from 46 s (1 face) to 3.0 min (15 faces) on 16 vCPUs, summing to 4.6 min.", "r²SCAN relaxation in a fixed cell, 9 runs (spin-polarised, cell with vacuum): from 23 s (16 atoms, 64 k-points, 5 steps) to 7.4 min (48 atoms, 20 k-points, 5 steps) on 16 vCPUs, summing to 28 min.", "r²SCAN single point, 14 runs: from 22 s (24 atoms, 84 k-points, cell with vacuum) to 5.9 min (24 atoms, 84 k-points, spin-polarised, cell with vacuum) on 16 vCPUs, summing to 28 min.", "Together these used 16 vCPU-hours.", "These runs were for 6 cuts of its faces together."]}}